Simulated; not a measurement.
{"formula": "PbFe12O19", "space_group": "P6_3/mmc", "property": "the gap and the moments in a hybrid functional", "method": {"name": "a hybrid functional, starting from the crystal as relaxed in r²SCAN+U (U = 2.5 eV on Fe)", "program": "dft", "settings": {"hybrid": "PBE0"}, "run_in": "PBE0", "as_run": ["The DFT code calculated the crystal as relaxed in r²SCAN+U, with no atom moved and in its magnetic order, in PBE0, which has 25% exact exchange at every range, with the rest of exchange and correlation from PBE."], "in_general": "Bands and any moments are made self-consistent in the hybrid from the ground state's magnetic order, with atoms held and without spin–orbit coupling. The less a crystal screens, the more exact exchange it needs. In our tests against 125 nonmagnetic solids' measured gaps, HSE06 was mostly nearer where PBE0 gave under 5 eV, which averaged 0.5 too wide. PBE0 was nearer above. Beyond 6.5 eV both fell short. The DFT code gives the levels and the moments, and our own scripts find the band edges among them.", "caveats": ["Spin–orbit coupling, which is left out, may narrow this gap. In our tests on 186 insulators with lead, pooled over methods from PBE and r²SCAN to hybrids and G₀W₀, it took 0.3 eV off the gap in the median, and up to 1.4."]}, "notes": ["The DFT code calculated the crystal as relaxed in r²SCAN+U, with no atom moved and in its magnetic order, in PBE0, which has 25% exact exchange at every range, with the rest of exchange and correlation from PBE."], "values": {"band_gap_by_PBE0_in_eV": 3.54}, "structure": {"cell": {"a": 5.906, "c": 23.056}, "sites": [["Pb", "2c", "1/3", "2/3", 0.25], ["Fe", "2a", 0, 0, 0], ["Fe", "2b", 0, 0, 0.25], ["Fe", "4f", "1/3", "2/3", 0.5272], ["Fe", "4f", "1/3", "2/3", 0.6909], ["Fe", "12k", 0.1687, 0.3374, 0.1091], ["O", "4e", 0, 0, 0.152], ["O", "4f", "1/3", "2/3", 0.0552], ["O", "6h", 0.8178, 0.6356, 0.25], ["O", "12k", 0.1568, 0.3136, 0.5525], ["O", "12k", 0.4966, 0.9932, 0.1507]], "relaxed_in": "r²SCAN+U (U = 2.5 eV on Fe)", "starting_structure": "a calculated one from the Materials Project"}, "notes_on_the_results": {"notes": ["Band gap (PBE0): 3.54 eV, from the top of the valence bands at Γ in the majority spin to the bottom of the conduction bands at Γ in the other. The least direct gap within one spin is 3.83 eV, at Γ. Spin–orbit coupling, which is left out, may narrow this gap. In our tests on 186 insulators with lead, pooled over methods from PBE and r²SCAN to hybrids and G₀W₀, it took 0.3 eV off the gap in the median, and up to 1.4. r²SCAN+U's own gap is 1.88 eV, and its least direct gap within one spin is 2.18 eV.", "Moments in PBE0: Fe1 4.01 (3.96 before), Fe2 3.79 (3.75 before), Fe3 3.81 (3.75 before), Fe4 3.96 (3.90 before), Fe5 3.94 (3.89 before), O1 0.39 (0.38 before), O5 0.19 (0.18 before) μB, with a net moment of 20.00 μB per formula unit."]}, "run_times": {"this_calculation": ["PBE0 single point with band energies (64 atoms, 9 k-points, bands at 1 k-point, spin-polarised): 2.5 min on 32 vCPUs (Intel Xeon)."]}}